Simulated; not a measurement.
{"formula": "MgFeSn2O6", "space_group": "P1", "property": "surface energy and band edges", "of": {"face": "(1 0 -2)", "terminations": ["O, with 2 O at 0.79 Å and MgSn at 1.11 Å beneath it as cut", "O, with 2 O at 0.78 Å and Sn at 1.10 Å beneath it as cut"]}, "method": {"name": "r²SCAN+U (U = 2.5 eV on Fe) on a slab", "program": "dft"}, "notes": ["Those differ slightly, which adds to the error of any difference between the runs, and can by itself fail a check.", "The cut parts a slightly buckled plane of atoms, and a face that ends in the whole plane can have very different values.", "The slab's two sides differ, so its energy and stress are their means, and any pair of numbers is in the order of the terminations.", "With a U, the d or f electrons at a face may have several states, and no other was sought.", "The slab is bare and stoichiometric. A learned potential (PET-OMat) chose its cut.", "The values leave out spin–orbit coupling.", "The remaining notes are on the crystal's structure and ground state.", "In our tests on oxides, the gap in r²SCAN with a U missed measured ones by 0.5 eV on average, and was about as often too wide as too narrow.", "r²SCAN+U can choose the wrong magnetic order, or give one to a crystal that really has none.", "With a U, an order of the d orbitals can distort a crystal far more than it really does."], "caution": "Some of these results are doubtful; see the notes after them.", "values": {"mean_surface_energy_J_per_m2": null, "ionisation_energy_eV": null, "electron_affinity_eV": null}, "structure": {"cell": {"a": 5.282, "b": 5.307, "c": 5.604, "alpha": 91.1, "beta": 117.22, "gamma": 119.67}, "sites": [["Mg", "1a", 0, 0, 0], ["Fe", "1a", 0.4304, 0.7117, 0.1499], ["Sn", "1a", 0.0122, 0.502, 0.5197], ["Sn", "1a", 0.4173, 0.2048, 0.6265], ["O", "1a", 0.203, 0.794, 0.3222], ["O", "1a", 0.2095, 0.9077, 0.8096], ["O", "1a", 0.509, 0.5988, 0.818], ["O", "1a", 0.5222, 0.3908, 0.3256], ["O", "1a", 0.8978, 0.294, 0.8095], ["O", "1a", 0.9319, 0.1187, 0.3252]], "relaxed_in": "r²SCAN+U (U = 2.5 eV on Fe)", "starting_structure": "a calculated one, made by putting other elements into a structure from the Materials Project or the Crystallography Open Database and relaxing it with the learned potential PET-OMat", "slab": {"atoms": 120, "thickness_A": 16.7, "surface_cell": {"a": 5.31, "b": 15.54, "gamma": 90.2}}}, "ground_state": {"method": "r²SCAN+U", "program": "dft", "energy_above_hull_meV_per_atom": 19, "magnetic_order": "antiferromagnetic"}, "notes_on_the_results": {"notes": ["As cut, the slab has an electric field inside, from a polar cut or from charge that passes between its sides, and it wasn't relaxed. Another termination of this face needn't have one. Such a field tilts a slab's levels, and makes its energy depend on its thickness. So its figures are unreliable, and none is given as a value.", "The cut breaks 7.3 Fe–O (2.03 to 2.31 Å), 7.3 Mg–O (2.05 to 2.25 Å) and 4.9 Sn–O (2.12 to 2.13 Å) bonds per nm², for the two new faces together.", "The remaining notes are on the crystal's structure and ground state.", "The crystal's relaxation began in space group R3 with 10 atoms in the primitive cell, and didn't keep that symmetry.", "The lowest calculated mixture of competing phases rests on the fitted energy of Fe, with which that metal's compounds are usually off by 0.1 eV for each of its atoms, and seldom by over 0.3. Alloys and other metal-rich compounds of Fe are left out in r²SCAN+U, and one of them might lower the mixture."], "on_the_method": {"known_error": "None applies, since it gives no value."}}, "run_times": {"this_property": ["The learned potential PET-OMat, first guess at the structure, which DFT may not use (20 atoms): 10 s on 4 vCPUs (AMD EPYC).", "The learned potential PET-OMat, screening and relaxations of candidate slabs, 5 runs: from 64 s (at most 96 atoms, 1 face) to 4.0 min (at most 96 atoms, 13 faces) on 16 vCPUs (Intel Xeon), summing to 9.8 min.", "r²SCAN+U single point, 16 runs (spin-polarised): from 13 s (20 atoms, 48 k-points) to 24 min (60 atoms, 121 k-points, cell with vacuum) on 16 vCPUs (AMD EPYC), summing to 65 min.", "r²SCAN+U relaxation in a fixed cell, 7 runs (spin-polarised): from 28 s (20 atoms, 48 k-points, 5 steps) to 11 min (120 atoms, 8 k-points, cell with vacuum, 6 steps) on 16 vCPUs (AMD EPYC), summing to 29 min.", "r²SCAN+U single point with band energies, 3 runs (spin-polarised): from 8 s (20 atoms, 32 k-points, bands at 1 k-point) to 9.0 min (120 atoms, 8 k-points, bands at 22 k-points, cell with vacuum) on 16 vCPUs (AMD EPYC), summing to 14 min.", "HSE06 single point with band energies (20 atoms, 32 k-points, bands at 1 k-point, spin-polarised): 2.0 min on 16 vCPUs (Intel Xeon).", "PBEsol+U single point, 2 runs (20 atoms, 12 k-points, spin-polarised): 14 s each on 4 vCPUs (Intel Xeon).", "PBEsol+U search for the lowest filling of the orbitals (20 atoms, 12 k-points, spin-polarised, light settings): 59 s on 4 vCPUs (Intel Xeon Platinum 8259CL).", "HSE06 single point with band energies (20 atoms, 32 k-points, bands at 1 k-point, spin-polarised): 6.1 min on 16 vCPUs (AMD EPYC).", "HSE06 single point (40 atoms, 16 k-points, spin-polarised, cell with vacuum): 77 min on 16 vCPUs (AMD EPYC).", "HSE06 single point (80 atoms, 3 k-points, spin-polarised, cell with vacuum): 4.6 h on 32 vCPUs (AMD EPYC).", "HSE06 single point, with its SCF unconverged (80 atoms, 3 k-points, spin-polarised, cell with vacuum): 11 min on 32 vCPUs (AMD EPYC).", "r²SCAN+U single point, with its SCF unconverged (120 atoms, 8 k-points, spin-polarised, cell with vacuum): 31 min on 32 vCPUs (AMD EPYC).", "r²SCAN+U single point (120 atoms, 8 k-points, spin-polarised, cell with vacuum): 53 min on 32 vCPUs (AMD EPYC).", "Together these used 251 vCPU-hours.", "These runs were for 4 cuts of its faces together."]}}